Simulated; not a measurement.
{"step": "Rh(C2H4)2(acac)* → Rh(CH3C(O)CHC(CH2)O)(C2H4)2* + H*", "covered_by": "O*, 16 in the cell, or 10.2 a nm²", "abbreviations": {"acac": "acetylacetonate, C5H7O2"}, "face": "Rh(111)", "about": "Part of a network of reactions for the thermal atomic layer deposition of Rh on itself. The slab was cut from the crystal at rev-vdW-DF2's lattice (a = 3.811 Å), and is 6.6 Å thick, with its lowest 50% of atoms held. In rev-vdW-DF2's tests of this slab with Cl, CO and an adatom, a finer k-mesh than the energies' moved an energy of adsorption by up to 0.01 eV (0.6%), a wider cell (where the site was the same) by 0.04 eV (2.1%), and more held layers by 0.06 eV (3.0%), where the percentages are of those energies' mean size. The clean slab has no moment in rev-vdW-DF2, but r²SCAN+rVV10 has a magnetic state that is 3 meV an atom lower, which isn't used.", "method": "Plane-wave PAW DFT in our DFT code. rev-vdW-DF2 made the structures and vibrations, from starts that learned potentials proposed, and r²SCAN+rVV10, optB88-vdW and RPBE are single points on those structures. optB88-vdW is close kin to rev-vdW-DF2, so their agreement shows little. RPBE has no dispersion, so it binds large fragments too weakly, to the slab and to each other. A star marks what is adsorbed. Energies are electronic, with no zero-point energy unless they say so. PET-MAD ran with D3 dispersion. The slab is Rh100, with its lowest 50 atoms held, in a cell of 1.57 nm² by 25 Å, with a dipole correction. Its k-mesh is 2×2 shifted for structures and 3×3 for energies, which are extrapolated from a Gaussian smearing of 0.2 eV. Each energy had a search for lower electronic states. rev-vdW-DF2's also tested for a magnet, and the other methods have spin only where it found one. In a bond or a structure the slab's atoms are marked (s) and the layer's (l), and z is from the slab's highest atom under the layer alone. Atoms count as bonded within 1.22 times the sum of their covalent radii plus 0.1 Å, and hollows of different stacking aren't told apart. Wavenumbers are with the slab held still, so by the reduced mass the stretch of a bond to one of its atoms is too low, by up to about half where that atom is much the lighter. The layer is held still too, so the stretch of a heavy atom's bond to one of its light atoms can be several times too low. The layer's copies are spectators, and whatever the equation names is added to them. Every structure has that same count, which stay whole on the slab but are arranged anew, and its energy is taken against the layer alone, as its own search arranged it, which needn't be the lowest way. What is added can squeeze the spectators into the rest of a small cell, which can cost more than on a wide face at this coverage. Only a metal atom that is added, bare or in a complex, may bond to spectators, and not if one of its ligands is their like. Any other bond to one counts as another species, and so as another step. Whether such a layer would form, or last at a process's temperature, isn't tested here. Each reactant and product is at its lowest found, in a cell of its own with the whole layer. But Rh(C2H4)2(acac)* was sought by landing the free molecule, so a lower form may lie behind a barrier. A path may pass through such a form, and the values still count from the given one.", "the_layer_alone_in_rev-vdW-DF2": {"copies_by_their_bonds": {"O to 3 Rh": 16}}, "search": "The learned potential PET-MAD began 18 scans and 40 guesses with the bonds half made, tried tops in 112 further arrangements of the spectators, and refined the lowest. DFT tried 2 of its lowest paths, and a lower one may exist. Moves between sites, of the spectators too, are taken to be faster than the step.", "known_errors": ["Against 15 barriers of small molecules on Ru, Rh, Ir and NiAl, derived from measurements (three are those of functionals that match molecular beams, one of them RPBE), the mean absolute error was 0.41 eV (46% of the mean size) in rev-vdW-DF2, 0.50 (55%) in r²SCAN+rVV10, 0.35 (39%) in optB88-vdW and 0.16 (18%) in RPBE. On average rev-vdW-DF2 put the 7 from the gas 0.56 eV (77%) too low, the 5 splittings on the surface 0.29 eV (31%) too low and the 3 recombinations 0.28 eV (22%) too high. In rev-vdW-DF2, 29 differences between them of over 0.2 eV (0.87 on average) were 58% off, and 86% had the right sign. So rev-vdW-DF2 missed our pass mark (0.2 eV and 25%, with differences under 50% off and 85% right in sign). RPBE met it. Trends between faces are barely tested. No measured case had a halogen, a precursor or a large ligand, or was on Mo or a silicide.", "In all 26 whole reactions that were checked against tabulated enthalpies (of metal halides, carbonyls and RuO₄), all four methods put the way from the gaseous precursor to the film too far uphill, by a mean 1.6 to 1.9 eV a molecule (47% to 57% of the mean size). Their spread doesn't show this error, and how it's shared among the steps is unknown.", "That check is of clean faces. Among spectators only two values were checked, water's binding among O on Ru and CO's barrier to burning among O on Rh (with 0.44 of a layer, against the measured 0.5), and the mean absolute error was 0.18 eV (20% of the mean size) in rev-vdW-DF2, 0.33 (37%) in r²SCAN+rVV10, 0.18 (21%) in optB88-vdW and 0.27 (30%) in RPBE. These are too few for a pass.", "A lower arrangement may exist. A fragment that is no step's reactant has seldom had such a start.", "Of 161 random states and tops on covered faces, a search twice as long from another seed found one lower by over 0.1 eV for 29 (18%), by 1.12 eV at most, and only a higher one for 25. It found one for 1 of the 2 that had none.", "In 14 random cases with no spin in the narrower cells, VASP's r²SCAN+rVV10 gave the saddles' heights over their two ends within 0.008 eV of this program's on average (1.0% of their mean size), and 0.04 eV at worst."], "outcome": "The top is a saddle that was converged on DFT's forces, with a negative curvature along its mode. DFT relaxations from its two sides gave the structures before and after it. Those could stop at 0.05 eV/Å, so either may be a shelf and no true minimum.", "top_above_the_reactants_eV": {"covered": {"rev-vdW-DF2": 1.21, "r²SCAN+rVV10": 1.06, "optB88-vdW": 1.35, "RPBE": 1.6, "range": "0.54 eV, 41% of their mean size (0.29 eV without RPBE)"}, "clean": {"rev-vdW-DF2": 0.45, "r²SCAN+rVV10": 0.39, "optB88-vdW": 0.54, "RPBE": 0.55}}, "top_above_the_free_molecule_eV": {"covered": {"rev-vdW-DF2": -0.27, "r²SCAN+rVV10": -0.68, "optB88-vdW": -0.49, "RPBE": 2.04, "range": "2.72 eV, 313% of their mean size (0.41 eV without RPBE)", "signs": "differ, but only by RPBE's"}, "clean": {"rev-vdW-DF2": -2.02, "r²SCAN+rVV10": -2.73, "optB88-vdW": -1.94, "RPBE": 1.02}}, "rise_of_the_top_from_the_clean_face_eV": {"rev-vdW-DF2": 1.75, "r²SCAN+rVV10": 2.04, "optB88-vdW": 1.45, "RPBE": 1.01, "range": "1.03 eV, 66% of their mean size (0.59 eV without RPBE)", "signs": "agree"}, "rates": {"about": "By transition-state theory, at kT/h over the highest in free energy of the top and the two sides, with no tunnelling, diffusion or count of equivalent paths. Where two fragments meet, a constant is per site, and is to be multiplied by both coverages. The adsorbate's atoms vibrate harmonically on a rigid slab, with imaginary modes and those under 50 cm⁻¹ raised to that, which understates the entropy of what is loosely bound. They leave out the layer's own vibrations and the entropy of its arrangements. The products apart have no energy here, so no rise to them is counted.", "°C": [200, 300, 400], "forward": {"rev-vdW-DF2_zero_point_change_to_the_top_eV": -0.17, "rev-vdW-DF2_prefactor_over_the_top_at_300_°C_per_s": "1.8e+12", "log10_rate_constant_per_s": {"rev-vdW-DF2": [1.2, 3.1, 4.5], "r²SCAN+rVV10": [2.8, 4.5, 5.7], "optB88-vdW": [-0.3, 1.9, 3.5], "RPBE": [-3.0, -0.3, 1.6], "range": [5.8, 4.8, 4.1], "range_without_RPBE": [3.1, 2.6, 2.2]}}, "from_the_gas": {"about": "Of an ideal gas that is trapped at every collision, and then either leaves or takes this step, on 15 sites a nm². It assumes a free way to where the path begins, which may be a ready hole in the layer, so the real chance may be orders of magnitude lower.", "collisions_per_site_and_s_at_10_Pa": [5000.0, 4600.0, 4200.0], "log10_chance_per_collision_if_the_way_in_is_free": {"rev-vdW-DF2": [-2.9, -3.4, -3.8], "r²SCAN+rVV10": [0.0, -0.2, -0.8], "optB88-vdW": [-0.7, -1.5, -2.1], "RPBE": [-27.4, -23.7, -21.0], "range": [27.4, 23.5, 20.2], "range_without_RPBE": [2.9, 3.2, 3.0]}}}, "in_rev-vdW-DF2": {"apart": {"Rh(C2H4)2(acac)*": "it lies clear of the slab"}, "along_the_path": {"before": {"eV_against_the_top_on_the_structures_mesh": -0.93, "parting_C23–H26_Å": 1.12, "bonded": "no bond to the slab"}, "top": {"eV_against_the_top_on_the_structures_mesh": 0.0, "parting_C23–H26_Å": 1.63, "bonded": "C to 1 Rh; H to 1 Rh"}, "after": {"eV_against_the_top_on_the_structures_mesh": -0.29, "parting_C23–H26_Å": 2.37, "bonded": "C to 1 Rh; H to 3 Rh"}}, "at_the_top": {"bonds_to_the_slab_Å": {"C23–Rh(s)": [2.3], "H26–Rh(s)": [1.65]}, "own_bonds_Å": {"Rh1–C2": 2.14, "Rh1–C5": 2.15, "C2–C5": 1.4, "Rh1–C8": 2.17, "Rh1–C11": 2.13, "C8–C11": 1.4, "C14–C18": 1.5, "Rh1–O19": 2.04, "C18–O19": 1.28, "C18–C20": 1.41, "C20–C22": 1.4, "C22–C23": 1.49, "Rh1–O27": 2.03, "C22–O27": 1.29}, "bader_charge_e": 0.47, "bader_charges_e": {"Rh1": 0.84, "C2": -0.07, "C5": -0.08, "C8": -0.08, "C11": -0.08, "C14": 0.02, "C18": 0.77, "O19": -1.07, "C20": -0.04, "C22": 0.73, "C23": -0.13, "O27": -1.07}, "work_function_eV": {"the_layer_alone": 6.56, "with_it": 5.33}, "moment_of_the_cell_μB": 0.36, "wavenumbers_cm-1": "872i 25 43 53 71 79 96 111 122 135 147 170 186 194 204 227 250 272 286 339 366 381 415 444 456 474 477 578 598 668 674 697 703 768 796 815 815 925 928 936 948 951 959 978 986 1007 1013 1051 1109 1183 1190 1193 1237 1239 1246 1346 1373 1382 1416 1416 1423 1429 1479 1494 1503 1508 1687 2950 2963 3013 3019 3024 3027 3035 3048 3049 3098 3103 3120 3121 3131", "to_the_nearest_spectators_Å": ["H10–O(l) 2.23", "H21–O(l) 2.32", "H4–O(l) 2.57"], "structure_Å": "Rh1 0.00 0.00 3.76; C2 1.56 -1.45 3.63; H3 1.19 -2.36 3.15; H4 2.38 -0.94 3.12; C5 1.30 -1.20 4.98; H6 1.93 -0.50 5.54; H7 0.74 -1.92 5.58; C8 -1.52 -1.54 3.66; H9 -1.07 -2.54 3.65; H10 -2.18 -1.30 2.83; C11 -1.63 -0.82 4.85; H12 -2.36 0.00 4.92; H13 -1.29 -1.22 5.80; C14 2.45 3.54 3.98; H15 2.64 3.52 5.07; H16 3.34 3.14 3.48; H17 2.28 4.58 3.67; C18 1.27 2.66 3.67; O19 1.48 1.40 3.77; C20 0.05 3.25 3.28; H21 0.05 4.33 3.17; C22 -1.11 2.57 2.86; C23 -2.19 3.35 2.20; H24 -3.15 2.82 2.20; H25 -2.33 4.34 2.66; H26 -1.76 4.42 1.05; O27 -1.36 1.32 3.01; Rh(s) -1.96 3.24 -0.09; O(l) -3.30 -0.42 1.12; O(l) 0.72 4.86 1.01; O(l) 3.47 0.14 1.06"}}, "notes": ["Rh(C2H4)2(acac)* is bound differently on the clean face (Rh to 2 Rh; C to 1 Rh (×3); O to 1 Rh (×2)), so the two faces' values are of unlike states.", "In RPBE the reactant lies above the free molecule at this structure, so barriers and rates from that state mean little there."], "doubts": ["The barrier to getting through the layer from the gas has no estimate here, and may be what limits this step.", "Some of these results are doubtful; see the notes after them."], "notes_on_the_results": {"doubts": ["Rh(C2H4)2(acac)* has a moment, but r²SCAN+rVV10 would make the whole slab a magnet. So that method ran without spin, and its energy includes rev-vdW-DF2's change with spin, of -0.01 eV.", "Rh(C2H4)2(acac)* has no bond to the surface, but a Bader charge of +0.65 e in rev-vdW-DF2. The energy of such a transfer of charge depends on the cell's area, and these functionals tend to overstate it.", "On PET-MAD 12 of 112 starts of Rh(C2H4)2(acac)* on the clean face broke up, so it may split as it lands. Its state is only the lowest that stayed whole.", "The top has a moment, but r²SCAN+rVV10 would make the whole slab a magnet. So that method ran without spin, and its energy includes rev-vdW-DF2's change with spin, of -0.01 eV."]}, "run_times": ["a search for a fragment's layers with the learned potential PET-MAD (133 atoms): 1,316 s on 16 vCPUs (AMD EPYC).", "anneals by molecular dynamics, and relaxations with a learned potential, and not DFT (116 atoms): 147 s on one shared H100.", "relaxations with a learned potential, and not DFT (116 atoms): 1 s on one shared H100.", "rev-vdW-DF2 relaxation of a slab in our DFT code, 4 runs (116 atoms): 80 to 96 s each on 16 vCPUs (AMD EPYC).", "rev-vdW-DF2 single point on a slab in our DFT code, with a search for lower electronic states, 5 runs (116 to 143 atoms): 46 to 1,470 s each on 16 vCPUs (AMD EPYC, Intel Xeon).", "a search for a fragment's poses with the learned potential PET-MAD (127 atoms): 2,050 s on 16 vCPUs (AMD EPYC).", "a search for a step's saddles with the learned potential PET-MAD, 2 runs (127 to 143 atoms): 1,677 to 4,617 s each on 16 vCPUs (AMD EPYC).", "a search for a fragment's poses among spectators with the learned potential PET-MAD (143 atoms): 510 s on 16 vCPUs (AMD EPYC).", "rev-vdW-DF2 search for a saddle and its ends in our DFT code, with the learned potential PET-MAD choosing the steps (143 atoms): 2,129 s on 16 vCPUs (AMD EPYC).", "r²SCAN+rVV10 single point on a slab in our DFT code, with a search for lower electronic states, 2 runs (116 to 143 atoms): 272 to 508 s each on 16 vCPUs (AMD EPYC).", "optB88-vdW single point on a slab in our DFT code, with a search for lower electronic states (116 atoms): 91 s on 16 vCPUs (AMD EPYC).", "RPBE single point on a slab in our DFT code, with a search for lower electronic states (116 atoms): 90 s on 16 vCPUs (Intel Xeon).", "optB88-vdW single point on a slab in our DFT code, with a search for lower electronic states (143 atoms): 370 s on 32 vCPUs (AMD EPYC).", "RPBE single point on a slab in our DFT code, with a search for lower electronic states (143 atoms): 336 s on 32 vCPUs (AMD EPYC).", "rev-vdW-DF2 force constants of an adsorbate by finite differences in our DFT code, 5 runs (143 atoms): 1,250 to 2,226 s each on 16 vCPUs (AMD EPYC, Intel Xeon)."]}